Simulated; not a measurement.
{"formula": "LaInTeO6", "space_group": "P-31c", "property": "Seebeck coefficient against doping and temperature", "of": {"carriers": "electrons"}, "method": {"name": "Boltzmann equation at a constant relaxation time, on r²SCAN's bands with spin–orbit coupling", "program": "The DFT code and BoltzTraP2 26.3.1", "known_error": "In our only tests with gaps over 1 eV in r²SCAN, on three oxides and TiCoSb, whose gaps reach 2.2 eV, it fell short of all 14 measured coefficients, typically by a third. Our checks add no k-points between the lines that a note describes, so a value can occasionally be off by several times what they show, above all where many bands cross near an edge, as in a supercell."}, "notes": ["Each mass is that of one parabolic band with as many electrons and the same conductivity or Seebeck coefficient.", "The values without an axis are for grains of all orientations side by side.", "While one sign of carrier conducts, the coefficient depends on how the relaxation time changes with energy, and not on its length. The second set of values has scattering in proportion to the density of states, which in doped crystals missed measurements by more, nearly always falling short, and sometimes had the wrong sign.", "The highest power factor is sought among the dopings of 10¹⁷ to 10²¹ per cm³ that give the coefficient the carriers' own sign, and leave the Fermi level within 0.5 eV of the gap.", "Doping only moves the Fermi level in the static crystal's bands, which is crude at 10²¹ per cm³. Phonon drag and polarons are left out, and whether the crystal can be so doped or so heated isn't calculated.", "The remaining notes are on the crystal's structure and ground state.", "The gap in r²SCAN is typically 20 to 30% too narrow, by our tests."], "values": {"net_doping_per_cm3": [1e+18, 1e+19, 1e+20, 1e+21], "seebeck_coefficient_microvolt_per_K": {"300 K": [-404, -214, -70, null], "600 K": [-496, -301, -127, null], "900 K": [-551, -354, -170, -43]}, "seebeck_coefficient_with_scattering_by_density_of_states_microvolt_per_K": {"300 K": [-356, -170, -40, null], "600 K": [-444, -249, -82, null], "900 K": [-494, -298, -116, 19]}, "seebeck_coefficient_by_axis_microvolt_per_K": {"a": {"300 K": [-405, -214, -70, null], "600 K": [-497, -302, -128, null], "900 K": [-552, -356, -172, -43]}, "c": {"300 K": [-404, -213, null, null], "600 K": [-495, -299, -125, null], "900 K": [-548, -351, -167, null]}}, "conductivity_over_relaxation_time_1e18_per_ohm_m_s": {"300 K": [0.054, 0.54, 4.9, null], "600 K": [0.051, 0.5, 4.7, null], "900 K": [0.047, 0.47, 4.4, 25]}, "conductivity_over_relaxation_time_by_axis_1e18_per_ohm_m_s": {"a": {"300 K": [0.058, 0.57, 5.2, null], "600 K": [0.054, 0.54, 5.0, null], "900 K": [0.05, 0.5, 4.7, 28]}, "c": {"300 K": [0.047, 0.47, 4.2, null], "600 K": [0.044, 0.44, 4.0, null], "900 K": [0.04, 0.4, 3.7, null]}}, "fermi_level_above_the_conduction_band_bottom_eV": {"300 K": [-0.06, 0.01, 0.14, null], "600 K": [-0.17, -0.04, 0.13, null], "900 K": [-0.31, -0.12, 0.09, 0.48]}, "conductivity_mass_in_electron_masses": {"300 K": [0.52, 0.53, 0.57, null], "600 K": [0.56, 0.56, 0.6, null], "900 K": [0.6, 0.6, 0.64, 1.1]}, "seebeck_mass_in_electron_masses": {"300 K": [0.5, 0.5, 0.52, null], "600 K": [0.51, 0.51, 0.52, null], "900 K": [0.52, 0.52, 0.53, 0.48]}, "highest_power_factor_over_relaxation_time_1e10_W_per_m_K2_s": {"300 K": 2.9, "600 K": 7.7, "900 K": 13}, "doping_at_that_power_factor_per_cm3": {"300 K": 3e+19, "600 K": 8e+19, "900 K": 1e+20}, "seebeck_coefficient_at_that_power_factor_microvolt_per_K": {"300 K": -136, "600 K": -140, "900 K": -149}, "gap_of_these_bands_eV": 3.68}, "structure": {"cell": {"a": 5.41, "c": 10.24}, "sites": [["La", "2b", 0, 0, 0], ["In", "2c", "1/3", "2/3", 0.25], ["Te", "2d", "2/3", "1/3", 0.25], ["O", "12i", 0.0322, 0.381, 0.6424]], "relaxed_in": "r²SCAN", "starting_structure": "a calculated one from the Alexandria database"}, "ground_state": {"method": "r²SCAN", "program": "dft", "energy_above_hull_meV_per_atom": 11, "magnetic_order": "none"}, "notes_on_the_results": {"notes": ["The bands have a gap of 3.68 eV, against a gap of 3.67 eV without spin–orbit coupling. r²SCAN puts empty f bands too low and filled ones too high, so these results would be unreliable if the narrow f bands of La lay near a band edge, which this calculation doesn't tell.", "Within 0.3 eV of their bottom, the conduction bands have minima at Γ (one valley).", "The sums count the calculated bands' states within 1.2 eV of the band edges, with BoltzTraP2's limit on the Fermi function's argument (fd._FD_XMAX) set to 60. For the second set, our script finds the mean squared velocity at each energy in bins of 0.005 meV, on up to eight randomly shifted k-meshes.", "BoltzTraP2 interpolated the bands from 239 k-points that symmetry leaves distinct, and misses further points near the edges by about 1 meV. The crystal's lattice planes lie up to 10.2 Å apart, so each k-point near a band edge was put on a line of 16 across the zone, at right angles to those planes. As a check, the sums were repeated with lines of half as many, and with a Fourier series that is smoother from one line to the next, each time with other random shifts. That changes the given tables of Seebeck coefficients and conductivities by 5% or less, with a coefficient's size taken as at least 86 μV/K and at most 500. Any that it changes by over 5%, or doesn't give, is null, as is an axis's coefficient wherever its conductivity is. So is any mass or power factor that rests on one, or itself changes by over 10%, or whose best doping isn't settled.", "A Seebeck coefficient is also null where the Fermi level would lie over 0.5 eV beyond the gap, which wasn't calculated."]}, "run_times": {"this_property": ["r²SCAN+SOC single point with band energies, 2 runs (18 atoms, 48 k-points): 16 s (bands at 28 k-points) and 29 s (bands at 75 k-points) on 16 vCPUs (AMD EPYC).", "r²SCAN+SOC single point with band energies (18 atoms, 48 k-points, bands at 178 k-points): 45 s on 16 vCPUs (Intel Xeon).", "BoltzTraP2, band interpolation and Boltzmann transport, 3 runs (18 atoms, 16 bands): from 20 s (123 irreducible k-points) to 25 s (239 irreducible k-points) on 4 vCPUs (AMD EPYC), summing to 67 s.", "BoltzTraP2, band interpolation and search for valleys (18 atoms, 16 bands, 67 irreducible k-points): 3 s on 4 vCPUs (AMD EPYC).", "Together these used 29 vCPU-minutes."]}}